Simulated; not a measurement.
{"formula": "NiV3O8", "space_group": "P1", "property": "infrared spectrum", "method": {"name": "r²SCAN+U (U = 2.4 eV on Ni and 1 eV on V), from the harmonic vibrations at Γ and the Born charges, with those charges from Berry phases, and with the electronic permittivity in HSE06", "program": "dft", "known_error": "In our tests of r²SCAN on 200 measured infrared and Raman lines of 41 crystals, half of the frequencies were within 1.6% and nine in ten within 7%, soft ones worst, but no intensity was compared with a measurement; none of those tests was on a magnet."}, "notes": ["In our tests HSE06's electronic permittivity was 5% below the measured one in MnO, and 7 to 25% below PBEsol+U's in four oxides.", "By symmetry, the optical modes are 33A, seen in both Raman and infrared spectra.", "Only a few kinds of bond are examined in naming a mode's motion, so it may also stretch others.", "The lines are at their harmonic, transverse frequencies. Stability away from Γ wasn't calculated. Intensities are areas, averaged over directions and for a mole of the formula as it's written. A relative one has the largest as 100. Only the main shares of the kinetic energy are given.", "The remaining notes are on the crystal's structure and ground state.", "In our tests on oxides, the gap in r²SCAN with a U missed measured ones by 0.5 eV on average, and was about as often too wide as too narrow.", "r²SCAN+U can choose the wrong magnetic order, or give one to a crystal that really has none."], "caution": "Some of these results are doubtful; see the notes after them.", "values": {"infrared_active_lines": 33, "strongest_line_cm-1": 437, "its_intensity_km_per_mol": 1853, "total_intensity_km_per_mol": 18227, "highest_polar_longitudinal_frequency_cm-1": 1049, "lines": [{"frequency_cm-1": 100, "symmetry": "A", "relative_intensity": 21, "raman_active": true, "kinetic_energy": "V 82%"}, {"frequency_cm-1": 153, "symmetry": "A", "relative_intensity": 10, "raman_active": true, "kinetic_energy": "V 63%, O 21%, Ni 17%"}, {"frequency_cm-1": 174, "symmetry": "A", "relative_intensity": 3, "raman_active": true, "kinetic_energy": "O 46%, V 31%, Ni 23%"}, {"frequency_cm-1": 183, "symmetry": "A", "relative_intensity": 5, "raman_active": true, "kinetic_energy": "V 68%, O 22%"}, {"frequency_cm-1": 189, "symmetry": "A", "relative_intensity": 9, "raman_active": true, "kinetic_energy": "O 60%, V 24%, Ni 15%"}, {"frequency_cm-1": 204, "symmetry": "A", "relative_intensity": 5, "raman_active": true, "kinetic_energy": "Ni 43%, O 32%, V 26%"}, {"frequency_cm-1": 229, "symmetry": "A", "relative_intensity": 74, "raman_active": true, "kinetic_energy": "O 82%, V 16%"}, {"frequency_cm-1": 247, "symmetry": "A", "relative_intensity": 45, "raman_active": true, "kinetic_energy": "O 82%"}, {"frequency_cm-1": 255, "symmetry": "A", "relative_intensity": 24, "raman_active": true, "kinetic_energy": "O 69%, Ni 17%"}, {"frequency_cm-1": 269, "symmetry": "A", "relative_intensity": 27, "raman_active": true, "kinetic_energy": "O 75%, Ni 18%"}, {"frequency_cm-1": 275, "symmetry": "A", "relative_intensity": 3, "raman_active": true, "kinetic_energy": "O 60%, V 21%, Ni 19%"}, {"frequency_cm-1": 289, "symmetry": "A", "relative_intensity": 31, "raman_active": true, "kinetic_energy": "O 78%, V 19%"}, {"frequency_cm-1": 301, "symmetry": "A", "relative_intensity": 5, "raman_active": true, "kinetic_energy": "O 63%, Ni 19%, V 18%"}, {"frequency_cm-1": 306, "symmetry": "A", "relative_intensity": 13, "raman_active": true, "kinetic_energy": "O 80%"}, {"frequency_cm-1": 334, "symmetry": "A", "relative_intensity": 31, "raman_active": true, "kinetic_energy": "O 80%"}, {"frequency_cm-1": 345, "symmetry": "A", "relative_intensity": 22, "raman_active": true, "kinetic_energy": "O 64%, V 33%"}, {"frequency_cm-1": 368, "symmetry": "A", "relative_intensity": 32, "raman_active": true, "kinetic_energy": "O 69%, V 28%"}, {"frequency_cm-1": 381, "symmetry": "A", "relative_intensity": 21, "raman_active": true, "kinetic_energy": "O 64%, V 33%"}, {"frequency_cm-1": 394, "symmetry": "A", "relative_intensity": 12, "raman_active": true, "kinetic_energy": "O 85%"}, {"frequency_cm-1": 422, "symmetry": "A", "relative_intensity": 38, "raman_active": true, "kinetic_energy": "O 56%, V 44%"}, {"frequency_cm-1": 437, "symmetry": "A", "relative_intensity": 100, "raman_active": true, "kinetic_energy": "O 74%, V 24%"}, {"frequency_cm-1": 449, "symmetry": "A", "relative_intensity": 39, "raman_active": true, "kinetic_energy": "O 84%, V 15%"}, {"frequency_cm-1": 477, "symmetry": "A", "relative_intensity": 0, "raman_active": true, "kinetic_energy": "O 92%"}, {"frequency_cm-1": 487, "symmetry": "A", "relative_intensity": 38, "raman_active": true, "kinetic_energy": "O 72%, V 28%"}, {"frequency_cm-1": 505, "symmetry": "A", "relative_intensity": 8, "raman_active": true, "kinetic_energy": "O 76%, V 23%"}, {"frequency_cm-1": 537, "symmetry": "A", "relative_intensity": 53, "raman_active": true, "kinetic_energy": "O 78%, V 22%", "motion": "stretches V–O"}, {"frequency_cm-1": 565, "symmetry": "A", "relative_intensity": 23, "raman_active": true, "kinetic_energy": "O 89%"}, {"frequency_cm-1": 627, "symmetry": "A", "relative_intensity": 1, "raman_active": true, "kinetic_energy": "O 97%"}, {"frequency_cm-1": 731, "symmetry": "A", "relative_intensity": 87, "raman_active": true, "kinetic_energy": "O 89%", "motion": "stretches V–O"}, {"frequency_cm-1": 748, "symmetry": "A", "relative_intensity": 58, "raman_active": true, "kinetic_energy": "O 87%", "motion": "stretches V–O"}, {"frequency_cm-1": 756, "symmetry": "A", "relative_intensity": 78, "raman_active": true, "kinetic_energy": "O 83%, V 17%", "motion": "stretches V–O"}, {"frequency_cm-1": 863, "symmetry": "A", "relative_intensity": 32, "raman_active": true, "kinetic_energy": "O 89%", "motion": "stretches V–O"}, {"frequency_cm-1": 1003, "symmetry": "A", "relative_intensity": 35, "raman_active": true, "kinetic_energy": "O 80%, V 20%", "motion": "stretches V–O"}]}, "structure": {"cell": {"a": 3.796, "b": 6.261, "c": 6.298, "alpha": 74.3, "beta": 89.87, "gamma": 72.44}, "sites": [["Ni", "1a", 0, 0, 0], ["V", "1a", 0.5795, 0.828, 0.396], ["V", "1a", 0.7534, 0.6079, 0.9815], ["V", "1a", 0.8797, 0.2129, 0.4138], ["O", "1a", 0.0441, 0.9005, 0.3517], ["O", "1a", 0.1702, 0.6491, 0.9855], ["O", "1a", 0.4182, 0.1525, 0.3794], ["O", "1a", 0.5441, 0.9052, 0.0588], ["O", "1a", 0.6432, 0.7034, 0.6805], ["O", "1a", 0.7376, 0.5183, 0.3314], ["O", "1a", 0.8484, 0.3159, 0.0434], ["O", "1a", 0.9219, 0.142, 0.6801]], "relaxed_in": "r²SCAN+U (U = 2.4 eV on Ni and 1 eV on V)", "starting_structure": "a calculated one from the Alexandria database"}, "ground_state": {"method": "r²SCAN+U", "program": "dft", "energy_above_hull_meV_per_atom": 51, "magnetic_order": "ferromagnetic", "kind_of_order_is_decided_in_this_method": false}, "notes_on_the_results": {"notes": ["The second strongest line, at 731 cm⁻¹, is 87% as strong as the strongest, so a small error could make them change places.", "The Born charges, as means over directions and each element's atoms, are 2.28 for Ni, 5.54 for V and −2.36 for O. A line's dipole needn't follow from the mean Born charges, since their principal values run from 3.23 to 7.24 for V and from −7.45 to −0.66 for O.", "The remaining notes are on the crystal's structure and ground state.", "The crystal's relaxation began in space group Cm with 12 atoms in the primitive cell, and didn't keep that symmetry.", "The magnetic order is undecided, since the lowest states are too close to rank with confidence."]}, "run_times": {"this_property": ["r²SCAN+U finite-difference Γ-point phonons with their ground state (12 atoms, 160 k-points, spin-polarised): 37 min on 16 vCPUs (AMD EPYC).", "r²SCAN+U single point with Berry-phase polarisation, 73 runs (12 atoms, 360 k-points, spin-polarised): 90 s to 4.3 min each on 16 vCPUs, summing to 2.5 h.", "HSE06 single point (12 atoms, 72 k-points, spin-polarised): 6.8 min on 16 vCPUs (AMD EPYC).", "HSE06 DFPT permittivity and Born charges with their ground state (12 atoms, 72 k-points, 288-point k-mesh for the field's response in a reduced basis, 480-point k-mesh for the sum of the electric susceptibility, 16-point k-mesh for the exact exchange in that response, spin-polarised): 74 min on 32 vCPUs (AMD EPYC).", "Together these used 92 vCPU-hours."]}}